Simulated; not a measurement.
{"formula": "Cu6Hg3Sb4S12", "space_group": "R3", "property": "band gap under pressure", "method": {"name": "r²SCAN, from cells of slightly less and more volume with the shape and atoms relaxed, at 0 K", "program": "dft", "known_error": "In our tests of r²SCAN on nine mostly stiff crystals without moments, the gap's dE/d ln V was on average 1.0 eV from the measured one and its dE/dP 7 meV per GPa, though a soft crystal's error per GPa can be many times that."}, "notes": ["The slopes leave out spin–orbit coupling, which can change them.", "The remaining notes are on the crystal's structure and ground state.", "r²SCAN puts Cu's and Ag's filled d levels too high, so such a compound's gap is typically 0.6 to 1.1 eV too narrow, and can close."], "caution": "The crystal's structure or ground state is in some doubt; see the notes after the results.", "structure": {"cell": {"a": 14.076, "c": 9.511}, "sites": [["Cu", "9b", 0.0305, 0.4386, 0], ["Cu", "9b", 0.0512, 0.8931, 0.6725], ["Hg", "9b", 0.106, 0.7443, 0.0066], ["Sb", "3a", 0, 0, 0.3059], ["Sb", "9b", 0.1657, 0.049, 0.9954], ["S", "9b", 0.027, 0.4236, 0.759], ["S", "9b", 0.0623, 0.8864, 0.4304], ["S", "9b", 0.1047, 0.764, 0.7312], ["S", "9b", 0.1899, 0.0612, 0.7392]], "relaxed_in": "r²SCAN", "starting_structure": "a calculated one from the Materials Project"}, "values": {"gap_slope_with_pressure_meV_per_GPa": 49.8, "gap_slope_with_log_volume_eV": -2.91, "least_direct_gap_slope_with_log_volume_eV": -2.91, "hydrostatic_bulk_modulus_GPa": 58.4}, "ground_state": {"method": "r²SCAN", "program": "dft", "energy_above_hull_meV_per_atom": 16, "band_gap_eV": 0.43, "band_gap_with_spin_orbit_eV": 0.4, "magnetic_order": "none"}, "notes_on_the_results": {"notes": ["With 2% less and more volume (steps of 0.02 in ln V), and the shape and atoms relaxed, the pressure changes by +1.22 and −1.11 GPa, which is a bulk modulus of 58.4 GPa. Each 1% of volume changes a by 0.32% and c by 0.35%.", "The r²SCAN gap changes by +61 meV when squeezed and by −56 meV when stretched, so dE/d ln V is −2.91 eV and dE/dP is 49.8 meV per GPa.", "The gap stays direct, so the least direct gap has nearly the same slope.", "The remaining notes are on the crystal's structure and ground state.", "The ground state's band edges weren't searched for again with spin–orbit coupling, so its gap with that may be too wide."]}, "run_times": {"this_property": ["r²SCAN relaxation in a fixed cell, 5 runs (25 atoms, 80 k-points): from 20 s (1 step) to 54 s (6 steps) on 16 vCPUs (AMD EPYC), summing to 3.0 min.", "r²SCAN single point with band energies, 3 runs (25 atoms, 54 k-points): from 15 s (bands at 10 k-points) to 21 s (bands at 28 k-points) on 16 vCPUs (AMD EPYC), summing to 52 s.", "Together these used 62 vCPU-minutes."]}}